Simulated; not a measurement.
{"material": "amorphous SiO₂/largely crystalline HfO₂ with an oxide layer of 50% Na and 50% Nb", "family": "dipole layers between amorphous silica and largely crystalline hafnia", "design": {"dopant": "Na", "codopant": "Nb", "share": 50}, "added_cations_1e14_per_cm2": {"Na": 3.63, "Nb": 3.63}, "method": "Learned potentials made this structure. NEP89 quenched the two films, and PET-MAD relaxed them, and then, with every mass set to 25 u, melted the middle of the stack at 5000 K, held it at 3200 K for 4.5 ps, cooled it to 1400 K in 9 ps and then to 100 K, and relaxed it. r²SCAN at 500 eV (PAW, Γ point, dipole correction) then relaxed it for up to 12 steps, towards 0.12 eV/Å. Atoms tagged 0 stayed where the potentials put them, and those tagged 2 moved as one body. The undoped stacks' and crystalline oxides' values were calculated beforehand in the DFT code, with the same PAW files. A threshold shift is the vacuum step of a blank, which is the same stack with a layer of HfO₂, less this stack's.", "check_against_measurements": "This method missed its check: for six elements, differences between mean shifts were 0.32 V off, where 0.25 was allowed and predicting no change gives 0.44. That supports a large change's direction, and not its size. The other quantities are unchecked. No measured shift was compared for Na. No measured shift was compared for Nb.", "limits": "There is no silicon channel, gate metal or fixed charge, and the layer was put at the interface by hand. The potentials have no explicit long-range electrostatics. PET-MAD's energies favour large dipoles more than r²SCAN's do, so it probably exaggerates differences between layers. The slab's free faces can set its gap. The melt's height is fixed by an assumed volume for each oxide, which the added thickness mostly repeats.", "note": "This is one small glass. Its step scatters from glass to glass by 0.6 to 1.2 V, depending on the layer, so only the mean of many is a prediction. A state's shares are as the DFT code divides it among the atoms, and another division would give other shares.", "zero_of_the_shifts": "The blank only adds HfO₂ to HfO₂, which should shift nothing, yet its vacuum step lies 0.26 ± 0.05 V from that of the stack with no layer, for an unknown cause. So the zero of these shifts is unsure by about that much, and those from the blank were mostly more negative than the measured ones.", "threshold_shift_of_all_cells_V": {"mean": -1.181, "standard_error": 0.086, "cells": 126, "mean_from_the_stack_with_no_layer": -0.92}, "r2SCAN": {"vacuum_step_hafnia_less_silica_eV": -1.162, "slab_gap_eV": 3.295, "highest_filled_state_shares": {"O": 0.95, "Si": 0.0, "Hf": 0.05, "Nb": 0.0, "Na": 0.0}, "lowest_empty_state_shares": {"O": 0.31, "Si": 0.01, "Hf": 0.02, "Nb": 0.66, "Na": 0.01}, "threshold_shift_V": -0.782, "largest_force_left_eV_per_angstrom": 0.09, "dopants": {"Na": {"effective_coordination_number": 4.15, "oxygen_bond_angstrom": 2.394, "share_of_its_oxygens_on_Si": 0.27, "share_of_its_oxygens_on_Hf": 0.6}, "Nb": {"effective_coordination_number": 4.1, "oxygen_bond_angstrom": 1.897, "share_of_its_oxygens_on_Si": 0.35, "share_of_its_oxygens_on_Hf": 0.47}}, "Si_O_Si_bridges": 46, "oxygens_on_one_Si": 5, "O_O_bonds": 0}, "structure_from_the_learned_potentials": {"cell_angstrom": [10.5, 10.5, 29.0], "elements": "O O O O O Si Si O Si Si Si Si O O O O O O Si O O O Si O Si Si O Si Si O O O O O O Si O O O O Si O O O O Si Si Si O O O Si Si Si O O O O O O O Si O O O Si O O Si Si O O Hf Hf O Hf Hf O Hf O O O O O Hf O O O O Hf O O Hf Hf Hf Hf Hf O Hf O O Hf Hf O O O O O O O O Hf O O Hf O Hf O O O O O Hf O O Hf O O O O O Hf O O O O Hf O Hf O O O Hf O O Nb O Na Nb Nb O O Nb O O Na O O O O O O Na Na", "tags": "11100010101011010011110001001100010111001110101101010011110111000111000021212112221112111112212111112221211122222222222121111112212221112112122211111111111111111111", "positions_angstrom": [[7.516, 0.675, 9.85], [1.329, 7.779, 9.82], [9.759, 8.415, 12.755], [3.056, 2.138, 5.296], [9.836, 2.84, 7.588], [6.588, 8.017, 8.545], [9.358, 6.801, 12.471], [6.633, 6.939, 7.341], [2.813, 8.248, 9.358], [5.746, 5.693, 6.853], [5.701, 3.426, 11.379], [9.728, 3.36, 6.034], [9.446, 9.453, 10.323], [3.388, 1.908, 14.303], [7.892, 8.933, 8.39], [2.7, 0.422, 10.79], [4.562, 0.267, 6.463], [6.863, 2.815, 7.528], [6.393, 6.637, 11.39], [1.742, 2.359, 12.113], [6.801, 2.311, 11.891], [6.326, 7.213, 9.893], [1.737, 2.535, 6.129], [1.404, 1.349, 7.205], [3.181, 6.99, 6.708], [0.801, 6.25, 10.065], [0.522, 5.616, 8.537], [4.098, 9.515, 7.329], [9.468, 9.766, 11.897], [3.575, 10.045, 13.018], [2.936, 9.624, 8.481], [5.341, 8.984, 8.219], [10.031, 4.957, 6.159], [0.246, 0.28, 12.101], [1.696, 6.51, 6.307], [1.296, 1.14, 11.139], [3.681, 8.578, 10.688], [3.158, 6.798, 13.222], [3.284, 7.019, 8.343], [5.412, 4.876, 8.214], [3.896, 10.011, 11.442], [0.561, 1.595, 9.749], [6.102, 5.005, 11.427], [1.871, 3.975, 6.898], [4.335, 3.15, 12.175], [6.883, 3.196, 5.934], [2.087, 5.704, 12.74], [3.001, 2.836, 13.021], [3.531, 8.483, 6.207], [2.5, 4.317, 13.521], [0.426, 2.668, 5.173], [4.656, 7.269, 13.661], [5.512, 3.273, 8.328], [0.095, 1.511, 8.161], [10.0, 6.263, 11.031], [7.84, 6.962, 11.928], [1.918, 5.551, 11.109], [10.123, 7.865, 15.746], [6.562, 4.777, 5.804], [5.425, 0.084, 11.298], [8.036, 10.495, 12.297], [8.562, 10.143, 9.161], [9.449, 0.382, 8.063], [4.343, 6.039, 6.128], [8.344, 2.953, 5.326], [6.904, 0.766, 11.356], [5.446, 2.909, 9.869], [5.426, 7.599, 12.277], [0.892, 5.282, 6.999], [4.426, 1.811, 6.086], [4.299, 2.592, 7.51], [5.72, 2.302, 5.238], [7.366, 1.798, 23.397], [0.369, 2.779, 19.695], [2.113, 0.654, 23.816], [0.363, 8.043, 19.698], [3.865, 1.805, 23.396], [6.084, 5.48, 16.551], [9.178, 0.303, 18.38], [2.11, 5.908, 23.824], [0.362, 3.058, 21.817], [9.113, 8.348, 23.765], [3.776, 6.603, 18.104], [1.658, 5.644, 16.121], [3.82, 2.755, 19.678], [5.617, 0.654, 23.819], [3.794, 1.363, 18.112], [3.85, 9.344, 18.16], [2.134, 9.451, 20.115], [7.35, 2.8, 19.692], [9.057, 9.497, 20.055], [0.36, 5.583, 22.009], [3.86, 7.058, 23.394], [2.098, 0.177, 18.442], [9.113, 9.716, 22.287], [5.451, 5.328, 18.432], [7.436, 8.107, 19.682], [5.5, 4.156, 20.149], [9.189, 5.42, 18.547], [9.099, 5.253, 16.27], [9.11, 5.906, 23.827], [0.362, 1.801, 23.397], [5.614, 9.719, 22.291], [5.594, 1.659, 19.845], [5.612, 5.91, 23.823], [2.436, 10.202, 15.972], [5.646, 9.461, 20.079], [2.088, 1.625, 19.934], [7.365, 0.333, 21.999], [5.612, 3.096, 23.771], [9.113, 3.093, 23.779], [2.112, 9.722, 22.288], [2.109, 8.349, 23.76], [0.362, 8.309, 21.807], [7.363, 7.055, 23.396], [0.362, 0.336, 22.001], [9.112, 4.465, 22.304], [7.372, 3.056, 21.818], [5.609, 8.35, 23.766], [0.393, 1.392, 18.064], [3.863, 8.31, 21.808], [2.136, 4.193, 20.128], [2.04, 5.455, 18.472], [3.79, 4.094, 18.09], [7.354, 1.436, 18.055], [5.543, 0.25, 18.344], [7.146, 3.7, 14.686], [7.367, 8.305, 21.809], [3.862, 5.582, 22.011], [7.373, 4.36, 18.419], [3.866, 0.336, 22.003], [5.612, 4.47, 22.301], [2.114, 3.096, 23.771], [7.261, 9.386, 18.022], [9.108, 1.698, 19.881], [0.358, 4.155, 18.238], [0.361, 7.057, 23.393], [8.918, 5.972, 13.872], [3.895, 8.035, 19.665], [9.111, 0.649, 23.817], [9.11, 6.894, 20.047], [7.364, 5.582, 22.01], [2.11, 4.469, 22.3], [3.864, 3.058, 21.814], [8.905, 10.274, 16.281], [8.303, 8.452, 16.47], [4.467, 8.444, 14.774], [3.704, 4.101, 15.669], [7.127, 5.414, 15.014], [3.9, 10.46, 14.917], [5.486, 5.934, 14.119], [8.04, 7.098, 17.852], [0.013, 6.093, 15.366], [0.357, 6.653, 18.176], [5.326, 0.354, 16.032], [7.325, 1.598, 15.665], [2.117, 6.922, 19.932], [7.294, 7.823, 15.18], [5.753, 6.924, 19.66], [9.172, 4.175, 20.198], [0.358, 9.397, 18.194], [0.679, 6.211, 13.412], [3.02, 7.831, 16.393], [0.329, 10.013, 14.978]]}, "structure_after_r2SCAN": {"cell_angstrom": [10.5, 10.5, 29.0], "elements": "O O O O O Si Si O Si Si Si Si O O O O O O Si O O O Si O Si Si O Si Si O O O O O O Si O O O O Si O O O O Si Si Si O O O Si Si Si O O O O O O O Si O O O Si O O Si Si O O Hf Hf O Hf Hf O Hf O O O O O Hf O O O O Hf O O Hf Hf Hf Hf Hf O Hf O O Hf Hf O O O O O O O O Hf O O Hf O Hf O O O O O Hf O O Hf O O O O O Hf O O O O Hf O Hf O O O Hf O O Nb O Na Nb Nb O O Nb O O Na O O O O O O Na Na", "tags": "11100010101011010011110001001100010111001110101101010011110111000111000021212112221112111112212111112221211122222222222121111112212221112112122211111111111111111111", "positions_angstrom": [[7.523, 0.664, 9.846], [1.323, 7.791, 9.805], [9.767, 8.383, 12.721], [3.056, 2.138, 5.296], [9.836, 2.84, 7.588], [6.588, 8.017, 8.545], [9.396, 6.753, 12.442], [6.633, 6.939, 7.341], [2.809, 8.247, 9.349], [5.746, 5.693, 6.853], [5.712, 3.403, 11.366], [9.728, 3.36, 6.034], [9.456, 9.439, 10.299], [3.354, 1.898, 14.243], [7.892, 8.933, 8.39], [2.736, 0.455, 10.732], [4.562, 0.267, 6.463], [6.863, 2.815, 7.528], [6.41, 6.613, 11.376], [1.724, 2.363, 12.065], [6.805, 2.288, 11.893], [6.349, 7.203, 9.885], [1.737, 2.535, 6.129], [1.404, 1.349, 7.205], [3.181, 6.99, 6.708], [0.796, 6.258, 10.038], [0.522, 5.616, 8.537], [4.098, 9.515, 7.329], [9.494, 9.736, 11.871], [3.524, 10.028, 12.957], [2.936, 9.624, 8.481], [5.341, 8.984, 8.219], [10.031, 4.957, 6.159], [0.291, 0.232, 12.063], [1.696, 6.51, 6.307], [1.314, 1.128, 11.107], [3.69, 8.581, 10.662], [3.108, 6.822, 13.149], [3.284, 7.019, 8.343], [5.412, 4.876, 8.214], [3.905, 10.019, 11.4], [0.558, 1.593, 9.737], [6.116, 4.979, 11.4], [1.871, 3.975, 6.898], [4.328, 3.129, 12.127], [6.883, 3.196, 5.934], [2.062, 5.707, 12.679], [2.986, 2.832, 12.966], [3.531, 8.483, 6.207], [2.484, 4.321, 13.447], [0.426, 2.668, 5.173], [4.618, 7.248, 13.599], [5.512, 3.273, 8.328], [0.095, 1.511, 8.161], [9.98, 6.263, 10.967], [7.851, 6.914, 11.933], [1.913, 5.547, 11.053], [10.056, 7.801, 15.61], [6.562, 4.777, 5.804], [5.448, 0.063, 11.3], [8.068, 10.479, 12.281], [8.568, 10.138, 9.154], [9.449, 0.382, 8.063], [4.343, 6.039, 6.128], [8.344, 2.953, 5.326], [6.925, 0.748, 11.352], [5.474, 2.88, 9.857], [5.426, 7.576, 12.239], [0.892, 5.282, 6.999], [4.426, 1.811, 6.086], [4.299, 2.592, 7.51], [5.72, 2.302, 5.238], [7.267, 1.691, 23.206], [0.271, 2.693, 19.51], [2.014, 0.548, 23.626], [0.26, 7.952, 19.508], [3.766, 1.698, 23.206], [6.04, 5.47, 16.433], [9.08, 0.232, 18.222], [2.011, 5.801, 23.634], [0.264, 2.951, 21.627], [9.014, 8.241, 23.575], [3.678, 6.532, 17.93], [1.614, 5.558, 15.969], [3.721, 2.668, 19.491], [5.519, 0.547, 23.629], [3.694, 1.291, 17.94], [3.758, 9.269, 17.986], [2.031, 9.35, 19.92], [7.255, 2.718, 19.51], [8.96, 9.399, 19.867], [0.262, 5.476, 21.819], [3.762, 6.951, 23.203], [2.004, 0.104, 18.262], [9.015, 9.609, 22.097], [5.348, 5.254, 18.276], [7.341, 8.027, 19.496], [5.404, 4.063, 19.966], [9.086, 5.338, 18.381], [9.004, 5.176, 16.153], [9.012, 5.799, 23.636], [0.263, 1.694, 23.206], [5.515, 9.612, 22.1], [5.498, 1.573, 19.667], [5.514, 5.803, 23.633], [2.341, 10.161, 15.86], [5.544, 9.369, 19.898], [1.987, 1.533, 19.754], [7.266, 0.226, 21.808], [5.513, 2.99, 23.58], [9.015, 2.986, 23.589], [2.013, 9.615, 22.097], [2.011, 8.242, 23.569], [0.263, 8.202, 21.616], [7.265, 6.948, 23.206], [0.263, 0.229, 21.811], [9.014, 4.358, 22.114], [7.273, 2.949, 21.627], [5.51, 8.244, 23.575], [0.287, 1.317, 17.883], [3.765, 8.203, 21.617], [2.035, 4.095, 19.938], [1.945, 5.371, 18.294], [3.702, 4.021, 17.911], [7.27, 1.375, 17.885], [5.456, 0.172, 18.179], [7.049, 3.653, 14.575], [7.269, 8.198, 21.619], [3.763, 5.476, 21.82], [7.275, 4.292, 18.259], [3.767, 0.229, 21.813], [5.514, 4.364, 22.111], [2.016, 2.989, 23.581], [7.153, 9.321, 17.845], [9.014, 1.601, 19.718], [0.254, 4.077, 18.06], [0.262, 6.95, 23.203], [8.92, 5.866, 13.804], [3.796, 7.954, 19.48], [9.013, 0.543, 23.627], [9.01, 6.793, 19.88], [7.266, 5.475, 21.819], [2.011, 4.362, 22.11], [3.766, 2.951, 21.624], [8.791, 10.233, 16.102], [8.23, 8.414, 16.289], [4.417, 8.428, 14.7], [3.626, 4.133, 15.543], [7.066, 5.363, 14.9], [3.83, 10.434, 14.838], [5.388, 5.876, 14.041], [7.994, 7.074, 17.677], [-0.061, 6.023, 15.29], [0.259, 6.572, 17.979], [5.275, 0.32, 15.909], [7.274, 1.558, 15.515], [2.011, 6.827, 19.747], [7.245, 7.76, 14.989], [5.664, 6.844, 19.482], [9.078, 4.069, 20.009], [0.249, 9.315, 18.005], [0.628, 6.204, 13.311], [2.881, 7.788, 16.247], [0.272, 9.947, 14.915]]}, "run_times": ["melt and quench of 2 cells with the learned potential PET-MAD, 64 runs (164 atoms): 2,143 to 8,063 s each on 4 vCPUs (AMD EPYC, Intel Xeon).", "r²SCAN relaxation, 127 runs (164 atoms): 98 to 1,112 s each on 16 vCPUs (AMD EPYC, Intel Xeon).", "HSE06 single point, 3 runs (164 atoms): 463 to 929 s each on 16 vCPUs (AMD EPYC, Intel Xeon)."]}